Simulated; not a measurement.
{"formula": "Cu2TcI6", "space_group": "R-3", "property": "band gap", "method": {"name": "HSE06, without phonons or spin–orbit coupling", "program": "dft", "known_error": "In our one test on a magnet of a 4d or 5d metal HSE06's gap was about 2 eV wider than the measured one, and in 44 magnetic insulators of 3d metals it missed by 0.7 eV on average."}, "notes": ["Whether the gap is direct is judged in the zone of the magnetic cell, which is twice as large as the crystal's primitive cell and folds its bands.", "Spin–orbit coupling, which is left out, may narrow this gap.", "In our tests on 207 iodides, it took 0.2 eV off the gap in the median, and up to 0.5.", "HSE06 with spin–orbit coupling isn't set up here for magnets.", "The remaining notes are on the crystal's structure and ground state.", "r²SCAN binds monovalent Cu in halides too weakly against divalent Cu and the metal, by 0.3 to 0.5 eV for each Cu atom in our tests against measurement. So it makes the real CuCl, CuBr and CuI unstable, and halides with less Cu too stable.", "The ground state's band edges weren't searched for again with spin–orbit coupling, so its gap with that may be too wide. The ground state's two gaps alone don't show whether spin–orbit coupling has inverted the bands.", "r²SCAN+rVV10 can choose the wrong magnetic order, or give one to a crystal that really has none."], "caution": "The crystal's structure or ground state is in some doubt; see the notes after the results.", "values": {"band_gap_eV": 1.15, "gap_type": "indirect", "least_direct_gap_eV": 1.23, "band_gap_with_spin_orbit_eV": null}, "structure": {"cell": {"a": 7.046, "c": 19.905}, "sites": [["Cu", "6c", 0, 0, 0.2615], ["Tc", "3a", 0, 0, 0], ["I", "18f", 0.0161, 0.3224, 0.081]], "relaxed_in": "r²SCAN+rVV10", "starting_structure": "a calculated one, made by putting other elements into a structure from the Materials Project or the Crystallography Open Database and relaxing it with the learned potential PET-OMat"}, "ground_state": {"method": "r²SCAN+rVV10", "program": "dft", "energy_above_hull_meV_per_atom": 27, "band_gap_eV": 0.46, "band_gap_with_spin_orbit_eV": 0.26, "magnetic_order": "antiferromagnetic"}, "notes_on_the_results": {"notes": ["The remaining notes are on the crystal's structure and ground state.", "In its magnetic order, a distortion shifts atoms by up to 0.01 Å, which is averaged out in the structure that is given."]}, "run_times": {"this_property": ["HSE06 single point with band energies (18 atoms, 18 k-points, bands at 9 k-points, spin-polarised): 2.2 min on 32 vCPUs (Intel Xeon)."]}}